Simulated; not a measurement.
{"formula": "BaLa2In2S7", "space_group": "Pbam", "property": "relaxed structure and ground state", "method": {"name": "rVV10", "program": "VASP 6.6.1", "in_general": "The crystal is relaxed with density functional theory in VASP, a plane-wave PAW code, using rVV10, a nonlocal van der Waals functional, with spin. DFT starts from a learned potential's guess (PET-MAD or PET-OMat) where that lies near the starting structure, and from the starting structure too where the guess goes far. A few collinear magnetic orders are tried wherever a moment survives, and the relaxation keeps the starting symmetry unless such an order lowers it. All this is at 0 K, for perfectly ordered crystals, without zero-point energy, spin–orbit coupling or a Hubbard U. VASP gives the energies, forces and stresses, and our own optimiser moves the atoms and the cell, with the stress corrected for the finite cutoff."}, "values": {"volume_Å3_per_atom": 25.22, "density_g_per_cm3": 4.77, "formation_energy_eV_per_atom": -1.638, "band_gap_eV": 1.14, "least_direct_gap_eV": 1.14, "magnetic_order": "none"}, "structure": {"cell": {"a": 11.724, "b": 12.569, "c": 4.108}, "sites": [["Ba", "2a", 0, 0, 0], ["La", "4g", 0.1197, 0.355, 0], ["In", "4h", 0.2101, 0.6222, 0.5], ["S", "2d", 0, 0.5, 0.5], ["S", "4g", 0.14, 0.7181, 0], ["S", "4h", 0.0823, 0.1942, 0.5], ["S", "4h", 0.2121, 0.9364, 0.5]], "relaxed_in": "rVV10", "starting_structure": "a calculated one from the Open Quantum Materials Database", "before_relaxation": {"space_group": "Pbam", "cell": {"a": 11.69, "b": 12.489, "c": 4.09}, "sites": [["Ba", "2a", 0, 0, 0], ["La", "4g", 0.1188, 0.3562, 0], ["In", "4h", 0.2098, 0.622, 0.5], ["S", "2d", 0, 0.5, 0.5], ["S", "4g", 0.1402, 0.7166, 0], ["S", "4h", 0.0841, 0.1959, 0.5], ["S", "4h", 0.2139, 0.9366, 0.5]]}}, "notes_on_the_results": {"notes": ["Relaxed BaLa₂In₂S₇: space group Pbam, 24 atoms in the primitive cell, 25.22 Å³ per atom, 4.77 g/cm³", "Neighbours: Ba has 10 S (4 at 3.32, 4 at 3.33 and 2 at 3.90 Å). La has 8 S at 2.91 to 3.30 Å. In has 5 S at 2.51 to 2.90 Å. S1 has 2 In at 2.90 Å and 4 La at 3.08 Å. S2 has 2 In at 2.52 Å (109° apart), 2 La at 3.18 and 3.30 Å and 1 Ba at 3.90 Å. S3 and S4 have 1 In at 2.51 to 2.60 Å, 2 La at 2.91 to 3.03 Å and 2 Ba at 3.32 to 3.33 Å.", "Formation energy: −1.638 eV per atom, from bcc Ba (space group Im-3m), double hcp La (space group P6_3/mmc), fcc In (space group Fm-3m, not its usual form) and orthorhombic S₈ (space group Fddd).", "Magnetism: no moments survive from a start with parallel spins.", "Band gap (rVV10): 1.14 eV, direct, at Γ."]}, "run_times": {"this_calculation": ["The learned potential PET-MAD, first guess at the structure, which DFT may not use (24 atoms): 12 s on 4 vCPUs (AMD EPYC).", "VASP, rVV10 single point, 2 runs (24 atoms): 4.0 min (12 k-points, spin-polarised, light settings) and 7.8 min (40 k-points) on 32 vCPUs (AMD EPYC).", "The learned potential PET-OMat, finite-difference Hessian to precondition DFT's relaxation (24 atoms): 12 s on 4 vCPUs (AMD EPYC).", "VASP, rVV10 relaxation (24 atoms, 12 k-points, 4 steps): 8.6 min on 32 vCPUs (AMD EPYC).", "VASP, rVV10 single point with band energies (24 atoms, 20 k-points, bands at 58 k-points): 17 min on 32 vCPUs (AMD EPYC).", "Together these used 20 vCPU-hours."]}}